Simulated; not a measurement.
{"material": "amorphous SiO₂/largely crystalline HfO₂ with an oxide layer of 75% Li and 25% Eu", "family": "dipole layers between amorphous silica and largely crystalline hafnia", "design": {"dopant": "Li", "codopant": "Eu", "share": 25}, "added_cations_1e14_per_cm2": {"Eu": 1.81, "Li": 5.44}, "method": "Learned potentials made this structure. NEP89 quenched the two films, and PET-MAD relaxed them, and then, with every mass set to 25 u, melted the middle of the stack at 5000 K, held it at 3200 K for 4.5 ps, cooled it to 1400 K in 9 ps and then to 100 K, and relaxed it. r²SCAN in VASP at 420 eV (PAW, Γ point, dipole correction) then relaxed it for up to 12 steps, towards 0.12 eV/Å. Atoms tagged 0 stayed where the potentials put them, and those tagged 2 moved as one body. A threshold shift is the vacuum step of a blank, which is the same stack with a layer of HfO₂, less this stack's. The learned potential is poor for open 4f shells, so it melted Y in place of Eu, and only the DFT relaxation tells the two apart. There Eu is trivalent, with its 4f electrons held in the core, so their levels are left out of the gap. Our DFT code has no PAW file of Eu, Gd or Yb with 4f in the core, so VASP calculated these cells. The undoped ones are our DFT code's.", "check_against_measurements": "This method missed its check: for six elements, differences between mean shifts were 0.32 V off, where 0.25 was allowed and predicting no change gives 0.44. That supports a large change's direction, and not its size. The other quantities are unchecked. No measured shift was compared for Eu. No measured shift was compared for Li.", "limits": "There is no silicon channel, gate metal or fixed charge, and the layer was put at the interface by hand. The potentials have no explicit long-range electrostatics. PET-MAD's energies favour large dipoles more than r²SCAN's do, so it probably exaggerates differences between layers. The slab's free faces can set its gap. The melt's height is fixed by an assumed volume for each oxide, which the added thickness mostly repeats.", "note": "This is one small glass. Its step scatters from glass to glass by 0.6 to 1.2 V, depending on the layer, so only the mean of many is a prediction. A state's shares are of its weight inside VASP's PAW spheres, and another division would give other shares.", "zero_of_the_shifts": "The blank only adds HfO₂ to HfO₂, which should shift nothing, yet its vacuum step lies 0.26 ± 0.05 V from that of the stack with no layer, for an unknown cause. So the zero of these shifts is unsure by about that much, and those from the blank were mostly more negative than the measured ones.", "threshold_shift_of_all_cells_V": {"mean": -0.708, "standard_error": 0.075, "cells": 128, "mean_from_the_stack_with_no_layer": -0.443}, "r2SCAN": {"vacuum_step_hafnia_less_silica_eV": 0.25, "slab_gap_eV": 3.922, "highest_filled_state_shares": {"O": 0.94, "Si": 0.0, "Hf": 0.06, "Li": 0.0, "Eu": 0.0}, "lowest_empty_state_shares": {"O": 0.5, "Si": 0.29, "Hf": 0.16, "Li": 0.03, "Eu": 0.02}, "threshold_shift_V": -1.352, "largest_force_left_eV_per_angstrom": 0.101, "dopants": {"Eu": {"effective_coordination_number": 5.8, "oxygen_bond_angstrom": 2.346, "share_of_its_oxygens_on_Si": 0.42, "share_of_its_oxygens_on_Hf": 0.83}, "Li": {"effective_coordination_number": 2.69, "oxygen_bond_angstrom": 1.943, "share_of_its_oxygens_on_Si": 0.6, "share_of_its_oxygens_on_Hf": 0.6}}, "Si_O_Si_bridges": 42, "oxygens_on_one_Si": 12, "O_O_bonds": 0}, "structure_from_the_learned_potentials": {"cell_angstrom": [10.5, 10.5, 28.0], "elements": "O Si O Si O O Si Si O Si O Si O O O O Si O O O O Si Si O O O Si O O O O O Si O O O O Si O O O O Si O O Si Si Si O O O Si O O Si O O O O O O Si Si O O O O O Si Si Si Si O O O O O Hf O Hf O Hf O O O O Hf O O O Hf O O O Hf Hf O O O O O Hf O O O Hf O O O O O Hf Hf Hf Hf Hf Hf O O Hf O O O O Hf Hf O Hf O O Hf O Hf O O O O Hf Hf Hf O O O O O Li O O Li Li Eu Eu Li Li Li O O O", "tags": "11000111100000111010100001100110101010001001010000001100100111111111110012121112111122121221121111122122122212211212212221221212222211112212121111111111111111", "positions_angstrom": [[4.06, 9.117, 15.391], [6.274, 2.282, 11.106], [5.775, 4.204, 5.606], [0.482, 7.724, 6.249], [7.397, 4.171, 7.616], [2.858, 3.592, 9.984], [5.759, 9.924, 10.992], [3.463, 8.91, 13.873], [5.129, 3.396, 11.558], [7.151, 4.893, 6.169], [1.87, 5.605, 8.485], [2.647, 4.184, 8.495], [4.549, 8.046, 6.507], [10.038, 4.964, 7.481], [6.703, 2.67, 9.622], [7.585, 5.35, 10.29], [6.455, 6.471, 9.923], [0.224, 9.252, 5.705], [7.462, 7.758, 9.887], [6.677, 8.81, 7.62], [5.322, 0.983, 11.288], [1.114, 0.074, 6.158], [10.056, 5.0, 5.85], [2.691, 8.866, 8.41], [0.391, 0.531, 7.526], [1.137, 3.773, 14.04], [3.514, 3.67, 11.49], [0.072, 7.45, 7.825], [1.223, 1.496, 5.376], [10.25, 6.012, 10.026], [2.036, 8.062, 10.857], [8.544, 4.627, 5.345], [2.857, 9.149, 10.032], [0.797, 4.043, 5.369], [2.619, 2.553, 12.27], [3.434, 2.932, 5.66], [6.856, 10.246, 9.814], [5.918, 7.465, 7.138], [4.088, 4.281, 7.76], [10.306, 6.548, 5.367], [5.195, 5.211, 13.749], [8.363, 1.619, 7.711], [0.286, 5.98, 8.505], [9.455, 3.657, 10.416], [2.669, 10.062, 6.211], [4.963, 4.232, 15.078], [9.507, 0.617, 8.333], [7.537, 9.067, 8.966], [5.611, 6.534, 8.43], [2.092, 7.518, 6.197], [8.942, 9.605, 8.438], [4.738, 3.371, 6.563], [7.805, 2.041, 11.729], [9.824, 1.19, 9.853], [7.131, 2.637, 8.1], [1.788, 3.089, 7.623], [9.382, 5.446, 12.458], [5.706, 2.26, 7.334], [6.842, 6.506, 6.201], [3.952, 5.031, 16.073], [4.496, 9.111, 10.403], [9.331, 2.204, 11.082], [4.57, 6.147, 12.564], [5.445, 6.408, 11.207], [3.281, 5.222, 11.987], [1.851, 8.863, 13.78], [6.52, 9.272, 12.23], [2.332, 0.122, 10.422], [1.219, 2.393, 13.213], [9.1, 5.176, 10.917], [1.808, 2.898, 5.985], [3.081, 8.616, 6.845], [9.602, 9.771, 12.988], [1.968, 8.976, 22.651], [9.928, 7.982, 15.064], [5.468, 8.974, 22.647], [2.15, 0.131, 18.981], [7.757, 1.95, 15.539], [3.414, 0.929, 16.616], [3.719, 2.576, 22.213], [8.901, 3.624, 15.477], [3.674, 1.41, 18.532], [7.013, 6.438, 17.157], [0.713, 2.27, 17.486], [3.721, 4.046, 20.822], [7.22, 4.045, 20.831], [3.766, 5.417, 18.084], [1.977, 6.533, 22.595], [9.988, 7.789, 17.993], [0.218, 4.049, 20.834], [7.218, 2.572, 22.218], [7.191, 8.495, 15.071], [5.32, 0.289, 19.008], [8.968, 6.532, 22.602], [0.154, 5.973, 18.164], [4.722, 0.744, 15.072], [6.611, 1.04, 14.061], [4.478, 7.368, 17.845], [1.989, 5.531, 18.99], [1.972, 3.724, 22.643], [7.222, 1.32, 20.631], [7.742, 9.792, 13.72], [3.727, 6.574, 20.637], [0.211, 1.323, 20.636], [7.84, 2.381, 17.59], [5.471, 5.163, 21.119], [0.216, 9.294, 20.837], [7.221, 6.572, 20.64], [1.095, 5.169, 16.498], [3.717, 9.294, 20.83], [8.966, 3.723, 22.651], [7.918, 4.494, 17.165], [0.284, 9.816, 14.696], [3.72, 7.825, 22.224], [0.354, 0.556, 18.194], [0.218, 7.828, 22.23], [8.968, 5.164, 21.127], [3.504, 3.304, 18.044], [5.47, 1.28, 22.583], [7.219, 7.824, 22.227], [3.717, 1.319, 20.631], [9.027, 0.102, 18.954], [7.221, 9.292, 20.833], [5.47, 6.53, 22.596], [8.57, 7.862, 16.546], [0.217, 2.576, 22.221], [6.217, 0.791, 16.506], [5.469, 10.408, 21.114], [0.22, 6.575, 20.645], [8.966, 8.975, 22.655], [1.967, 10.411, 21.12], [5.466, 3.722, 22.644], [6.222, 7.294, 18.714], [7.185, 8.931, 17.9], [6.372, 3.862, 15.793], [9.02, 4.969, 18.853], [1.967, 1.284, 22.588], [8.967, 10.412, 21.121], [7.172, 0.526, 18.319], [1.972, 5.165, 21.121], [0.83, 9.959, 16.625], [8.965, 1.281, 22.594], [9.184, 5.897, 16.439], [5.554, 5.258, 18.991], [4.076, 7.539, 13.2], [5.468, 7.967, 15.95], [3.997, 10.348, 13.304], [10.456, 2.096, 12.226], [0.867, 9.153, 11.906], [3.39, 0.782, 11.82], [10.192, 5.358, 14.613], [2.074, 3.192, 16.126], [1.484, 1.341, 9.428], [1.707, 6.358, 11.082], [2.739, 9.496, 16.838], [8.934, 0.368, 15.343], [1.348, 1.197, 14.267], [4.232, 2.782, 14.763]]}, "structure_after_r2SCAN": {"cell_angstrom": [10.5, 10.5, 28.0], "elements": "O Si O Si O O Si Si O Si O Si O O O O Si O O O O Si Si O O O Si O O O O O Si O O O O Si O O O O Si O O Si Si Si O O O Si O O Si O O O O O O Si Si O O O O O Si Si Si Si O O O O O Hf O Hf O Hf O O O O Hf O O O Hf O O O Hf Hf O O O O O Hf O O O Hf O O O O O Hf Hf Hf Hf Hf Hf O O Hf O O O O Hf Hf O Hf O O Hf O Hf O O O O Hf Hf Hf O O O O O Li O O Li Li Eu Eu Li Li Li O O O", "tags": "11000111100000111010100001100110101010001001010000001100100111111111110012121112111122121221121111122122122212211212212221221212222211112212121111111111111111", "positions_angstrom": [[3.986, 9.124, 15.335], [6.256, 2.269, 11.097], [5.775, 4.204, 5.606], [0.482, 7.724, 6.249], [7.397, 4.171, 7.616], [2.843, 3.578, 9.969], [5.714, 9.918, 10.972], [3.392, 8.886, 13.827], [5.121, 3.4, 11.506], [7.151, 4.893, 6.169], [1.87, 5.605, 8.485], [2.647, 4.184, 8.495], [4.549, 8.046, 6.507], [10.038, 4.964, 7.481], [6.706, 2.648, 9.615], [7.542, 5.326, 10.222], [6.439, 6.474, 9.913], [0.224, 9.252, 5.705], [7.474, 7.742, 9.861], [6.677, 8.81, 7.62], [5.288, 0.982, 11.243], [1.114, 0.074, 6.158], [10.056, 5.0, 5.85], [2.691, 8.866, 8.41], [0.391, 0.531, 7.526], [1.132, 3.802, 13.91], [3.507, 3.654, 11.473], [0.072, 7.45, 7.825], [1.223, 1.496, 5.376], [10.224, 5.988, 10.004], [1.994, 8.022, 10.82], [8.544, 4.627, 5.345], [2.817, 9.132, 10.029], [0.797, 4.043, 5.369], [2.609, 2.521, 12.216], [3.434, 2.932, 5.66], [6.824, 10.237, 9.794], [5.918, 7.465, 7.138], [4.088, 4.281, 7.76], [10.306, 6.548, 5.367], [5.214, 5.198, 13.68], [8.363, 1.619, 7.711], [0.286, 5.98, 8.505], [9.397, 3.634, 10.342], [2.669, 10.062, 6.211], [4.925, 4.204, 14.986], [9.507, 0.617, 8.333], [7.537, 9.067, 8.966], [5.611, 6.534, 8.43], [2.092, 7.518, 6.197], [8.942, 9.605, 8.438], [4.738, 3.371, 6.563], [7.788, 2.031, 11.718], [9.817, 1.18, 9.844], [7.131, 2.637, 8.1], [1.788, 3.089, 7.623], [9.302, 5.435, 12.38], [5.706, 2.26, 7.334], [6.842, 6.506, 6.201], [3.905, 4.991, 15.971], [4.456, 9.112, 10.37], [9.3, 2.2, 11.053], [4.55, 6.143, 12.534], [5.424, 6.423, 11.18], [3.267, 5.205, 11.958], [1.777, 8.841, 13.734], [6.484, 9.239, 12.18], [2.277, 0.1, 10.404], [1.204, 2.394, 13.145], [9.046, 5.152, 10.849], [1.808, 2.898, 5.985], [3.081, 8.616, 6.845], [9.556, 9.74, 12.885], [1.872, 8.82, 22.466], [9.852, 7.998, 15.006], [5.372, 8.818, 22.462], [2.064, 0.051, 18.805], [7.671, 1.942, 15.427], [3.313, 0.937, 16.463], [3.623, 2.42, 22.028], [8.838, 3.593, 15.382], [3.6, 1.338, 18.392], [6.957, 6.377, 17.059], [0.617, 2.293, 17.478], [3.625, 3.89, 20.637], [7.125, 3.889, 20.646], [3.688, 5.356, 17.974], [1.881, 6.377, 22.41], [9.909, 7.742, 17.914], [0.122, 3.893, 20.65], [7.122, 2.416, 22.033], [7.144, 8.479, 14.996], [5.223, 0.193, 18.836], [8.872, 6.376, 22.418], [0.081, 5.924, 18.074], [4.653, 0.74, 14.956], [6.54, 1.001, 13.954], [4.411, 7.292, 17.752], [1.898, 5.386, 18.856], [1.876, 3.568, 22.458], [7.127, 1.164, 20.446], [7.708, 9.766, 13.663], [3.631, 6.418, 20.452], [0.115, 1.167, 20.452], [7.766, 2.32, 17.465], [5.375, 5.007, 20.934], [0.12, 9.138, 20.652], [7.126, 6.416, 20.455], [1.068, 5.202, 16.403], [3.621, 9.138, 20.645], [8.871, 3.567, 22.466], [7.863, 4.443, 17.059], [0.205, 9.816, 14.619], [3.624, 7.669, 22.039], [0.242, 0.573, 18.14], [0.122, 7.672, 22.046], [8.873, 5.008, 20.942], [3.495, 3.238, 17.925], [5.374, 1.124, 22.398], [7.123, 7.668, 22.042], [3.622, 1.163, 20.446], [8.913, 0.003, 18.792], [7.125, 9.136, 20.648], [5.374, 6.374, 22.412], [8.497, 7.816, 16.49], [0.121, 2.42, 22.036], [6.12, 0.776, 16.379], [5.374, 10.252, 20.929], [0.125, 6.419, 20.46], [8.871, 8.819, 22.47], [1.871, 10.255, 20.935], [5.37, 3.566, 22.459], [6.149, 7.206, 18.604], [7.069, 8.859, 17.764], [6.322, 3.81, 15.704], [8.95, 4.879, 18.734], [1.871, 1.128, 22.403], [8.871, 10.256, 20.936], [7.074, 0.474, 18.182], [1.876, 5.009, 20.936], [0.687, 10.01, 16.53], [8.869, 1.125, 22.409], [9.123, 5.866, 16.38], [5.482, 5.162, 18.833], [4.004, 7.509, 13.166], [5.428, 8.059, 15.946], [3.94, 10.299, 13.212], [10.45, 2.112, 12.155], [0.762, 9.088, 11.872], [3.342, 0.768, 11.77], [10.164, 5.416, 14.524], [2.008, 3.144, 16.042], [1.435, 1.379, 9.504], [1.687, 6.317, 11.122], [2.596, 9.567, 16.746], [8.857, 0.377, 15.179], [1.295, 1.198, 14.201], [4.21, 2.766, 14.607]]}, "run_times": ["melt and quench of 2 cells with the learned potential PET-MAD, 64 runs (158 atoms): 2,385 to 8,023 s each on 4 vCPUs (AMD EPYC, Intel Xeon).", "r²SCAN relaxation in VASP, 128 runs (158 atoms): 841 to 3,343 s each on 16 vCPUs (AMD EPYC, Intel Xeon).", "HSE06 single point in VASP, 4 runs (158 atoms): 1,158 to 1,667 s each on 16 vCPUs (AMD EPYC, Intel Xeon)."]}